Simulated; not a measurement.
{"series": "adsorption of a growth species, as the reaction changes (crystal: GaP; face: (110); cover: none)", "what_changes": "the reaction", "about": "These values are gathered from the members' own records, and the series may have further members that aren't given here. A pair of members is compared in the methods that have both. The methods disagree on it if two put it in opposite orders, each by more than any stated margin, and it's otherwise too close to tell if one is within that margin. Signs are counted likewise. A percentage is null where the mean size is within the margin. Agreement between methods doesn't show that they're right.", "quantities": [{"quantity": "the adsorption energy, in eV", "methods_and_checks": ["Plane-wave PAW DFT on slabs in VASP 6.6.1, with no zero-point terms. A learned potential proposed the structures, r²SCAN+rVV10 converged them, and any other method is a single point on those. This sort of step hasn't been checked against measurements. Where 17 of our saddles' energies from the gas were set against experiments, mostly for small molecules on silicon and metals, r²SCAN+rVV10 was off by 0.38 eV on average (70% of their mean size), and too low in 16. On the same structures the error was 0.30 eV (55%) in rev-vdW-DF2, 0.28 eV (51%) in RPBE. These checks, and any counts of repeated searches, are from calculations in our DFT code, another code. On our DFT code's structures for 81 cases, VASP's barriers and energies differed from that code's by a mean 0.016 eV in r²SCAN+rVV10 (1.4% of their mean size), by 0.009 eV or less in HSE06-D3(BJ) and RPBE (under 1%), and by 0.031 eV in rev-vdW-DF2 (3%). In the 38 quickest of 64 cases that were repeated whole, r²SCAN+rVV10's values differed by a median 0.013 eV (1%). But three of those searches ended with another path or site, and had values up to fourfold, or 1.5 eV, apart. RPBE has no dispersion term, so can put a state that dispersion binds, as it does a large adsorbed molecule, far too high. The methods' agreement is therefore also counted without it."], "members": [{"member": "As₂(g) → As₂*", "note": "Its own record lists a doubt. It opens a bond of the surface's as it binds.", "r²SCAN+rVV10": -1.54, "HSE06-D3(BJ)": -1.86, "rev-vdW-DF2": -1.43, "RPBE": -0.68}, {"member": "As₄(g) → As₄*", "r²SCAN+rVV10": -0.74, "HSE06-D3(BJ)": -1.14, "rev-vdW-DF2": -0.7, "RPBE": 0.19}, {"member": "GaCH₃(g) → GaCH₃*", "r²SCAN+rVV10": -2.09, "HSE06-D3(BJ)": -2.12, "rev-vdW-DF2": -1.82, "RPBE": -1.29}, {"member": "GaCl(g) → GaCl*", "r²SCAN+rVV10": -1.56, "HSE06-D3(BJ)": -1.63, "rev-vdW-DF2": -1.3, "RPBE": -0.51}, {"member": "InCH₃(g) → InCH₃*", "r²SCAN+rVV10": -2.08, "HSE06-D3(BJ)": -2.15, "rev-vdW-DF2": -1.81, "RPBE": -1.21}, {"member": "InCl(g) → InCl*", "r²SCAN+rVV10": -1.68, "HSE06-D3(BJ)": -1.78, "rev-vdW-DF2": -1.43, "RPBE": -0.55}, {"member": "P₂(g) → P₂*", "note": "Its own record lists a doubt. It opens a bond of the surface's as it binds.", "r²SCAN+rVV10": -1.31, "HSE06-D3(BJ)": -1.59, "rev-vdW-DF2": -1.31, "RPBE": -0.59}], "agreement": {"margin": 0.03, "all methods but RPBE": {"on_each_member's_sign": {"agree": 7, "disagree": 0}, "on_each_pair's_order": {"agree": 17, "disagree": 1, "too_close_to_tell": 3}}, "all methods": {"on_each_member's_sign": {"agree": 6, "disagree": 1}, "on_each_pair's_order": {"agree": 16, "disagree": 3, "too_close_to_tell": 2}}, "HSE06-D3(BJ) against r²SCAN+rVV10": {"on_each_member's_sign": {"agree": 7, "disagree": 0}, "on_each_pair's_order": {"agree": 18, "disagree": 1, "too_close_to_tell": 2}, "mean_difference": -0.181, "mean_absolute_difference_as_percent_of_the_mean_size": 11.5, "mean_absolute_difference_in_changes_between_members_as_percent_of_their_mean_size": 31.8}, "rev-vdW-DF2 against r²SCAN+rVV10": {"on_each_member's_sign": {"agree": 7, "disagree": 0}, "on_each_pair's_order": {"agree": 17, "disagree": 0, "too_close_to_tell": 4}, "mean_difference": 0.171, "mean_absolute_difference_as_percent_of_the_mean_size": 10.9, "mean_absolute_difference_in_changes_between_members_as_percent_of_their_mean_size": 24.8}, "RPBE against r²SCAN+rVV10": {"on_each_member's_sign": {"agree": 6, "disagree": 1}, "on_each_pair's_order": {"agree": 16, "disagree": 3, "too_close_to_tell": 2}, "mean_difference": 0.909, "mean_absolute_difference_as_percent_of_the_mean_size": 57.8, "mean_absolute_difference_in_changes_between_members_as_percent_of_their_mean_size": 31.4}}}]}